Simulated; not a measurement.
{"formula": "SnNb2O6", "space_group": "C2/c", "property": "thermal expansion", "method": {"name": "the quasi-harmonic approximation to first order (Grüneisen's relation), by finite displacements in r²SCAN", "program": "The DFT code for the forces and stresses, with our own scripts for the phonons and their sums", "known_error": "In our test of r²SCAN on 31 insulators without moments, mostly simple and all bonded in three dimensions, the mean coefficient near 300 K was typically 9% from the measured one, and nine in ten were within 20%, while the seven whose axes were compared, all uniaxial, were typically 1 × 10⁻⁶/K off along an axis and 4 at worst, which a crystal that expands more may exceed."}, "notes": ["The phonons are frozen waves at 4 special wavevectors, in supercells of up to 36 atoms, with the crystal pulled and pushed by up to 0.8%.", "The modes and the stiffness are kept as at 0 K, so above 300 K a real crystal's coefficient usually rises further than these do.", "The full quasi-harmonic approximation, which lets the crystal soften as it swells, tends to overshoot in insulators. Here it takes each frequency as a straight line in the strain, which raised its value by 1 to 8% in our test on seven cubic crystals.", "Left out are defects, melting and other changes of phase, and any anharmonicity beyond the modes' shift with strain.", "A mean coefficient is over the directions, and at one temperature unless a range is named. The bulk moduli are Reuss's bound. Those at 0 and 300 K are the static lattice's at those temperatures' volumes, so they have only the softening that comes from swelling. The modes are grouped by frequency, and their Grüneisen parameters are weighted by heat capacity. Those, the thermal pressures and any compliances are at the volume of 0 K with zero-point motion, and the mean coefficient is the thermal pressure over three times the modulus there.", "The values leave out spin–orbit coupling.", "The remaining notes are on the crystal's structure and ground state.", "The gap in r²SCAN is typically 20 to 30% too narrow, by our tests."], "values": {"mean_linear_expansion_at_300_K_1e-6_per_K": 5.7, "expansion_by_axis_at_300_K_1e-6_per_K": {"a": 6.9, "b": 1.1, "c": 8.9}, "principal_expansions_at_300_K_1e-6_per_K": [1.1, 5.4, 10.6], "mean_linear_expansion_by_temperature_1e-6_per_K": {"100 K": 2.8, "200 K": 4.7, "300 K": 5.7, "400 K": 6.2, "500 K": 6.5, "700 K": 6.8, "1000 K": 7.0, "1300 K": 7.1}, "mean_linear_expansion_from_300_to_1000_K_1e-6_per_K": 6.7, "fully_quasi_harmonic_expansion_at_300_K_1e-6_per_K": 6.0, "mean_gruneisen_parameter_at_300_K": 0.73, "mean_frequency_by_third_of_the_modes_cm-1": {"lowest": 139, "middle": 304, "highest": 592}, "gruneisen_parameter_by_third_of_the_modes": {"lowest": 0.8, "middle": 0.6, "highest": 0.8}, "part_of_mean_expansion_by_third_of_the_modes_1e-6_per_K": {"lowest": 2.5, "middle": 1.7, "highest": 1.5}, "thermal_pressure_at_300_K_MPa_per_K": 1.8, "zero_point_swelling_percent_of_volume": 0.5, "volume_at_300_K_Å3_per_atom": 13.13, "density_at_300_K_g_per_cm3": 5.63, "static_bulk_modulus_GPa": 107, "bulk_modulus_at_0_K_GPa": 106, "bulk_modulus_at_300_K_GPa": 104, "heat_capacity_at_constant_pressure_at_300_K_J_per_K_mol_atoms": 19.5, "specific_heat_at_300_K_J_per_g_K": 0.439}, "measured": ["Measured: volume 12.87 Å³/atom (diffraction)."], "structure": {"cell": {"a": 17.168, "b": 4.892, "c": 5.586, "beta": 91.39}, "sites": [["Sn", "4e", 0, 0.2273, 0.25], ["Nb", "8f", 0.1699, 0.2407, 0.6749], ["O", "8f", 0.0729, 0.0804, 0.5929], ["O", "8f", 0.1435, 0.4602, 0.9269], ["O", "8f", 0.2191, 0.0609, 0.3508]], "relaxed_in": "r²SCAN", "starting_structure": "a measured one from the Crystallography Open Database"}, "ground_state": {"method": "r²SCAN", "program": "dft", "energy_above_hull_meV_per_atom": 0, "magnetic_order": "none"}, "notes_on_the_results": {"notes": ["As a check, a set that samples the zone more coarsely (2 special wavevectors, in supercells of up to 36 atoms) gives a mean coefficient of 5.4 × 10⁻⁶/K and a mean Grüneisen parameter of 0.69. In one direction the two sets' coefficients differ by up to 1.5 × 10⁻⁶/K. Both sets were chosen from the lattice alone, since none of the learned potentials could guide the choice.", "In the coarser set of wavevectors, the Grüneisen parameters of the groups of modes differ by up to 0.07, and their mean frequencies by up to 2%.", "Modes with a negative Grüneisen parameter cancel 6% of what the rest adds to the mean coefficient. In the coarser set that share is 9%.", "In so low a symmetry the expansion's principal directions needn't be the cell's axes. That of the lowest coefficient lies at 90° to a, 0° to b and 90° to c, and that of the highest at 57° to a, 90° to b and 35° to c. At the rate that holds at 300 K, β changes by −0.28° for each 1000 K.", "In DFT the crystal passes our test of stability at the wavevectors that give these numbers, at the volume that it has at rest. But in the learned potentials PET-OMAD, PET-MAD and PET-OMat, which relax the structure in place of DFT, the crystal has imaginary modes of 40i, 39i and 36i cm⁻¹ at rest or under a slight strain. None of the distortions that DFT tried, frozen in with nothing relaxed, lowers its energy noticeably. If it has a very soft mode after all, so few wavevectors miss what that adds.", "A separate calculation of its harmonic spectrum, by frozen waves, found no imaginary mode at its own wavevectors."]}, "run_times": {"this_property": ["The learned potential PET-OMAD, relaxation, and quasi-harmonic phonons in supercells (18-atom unit cell): 97 s on 16 vCPUs (AMD EPYC).", "The learned potential PET-MAD, relaxation, and quasi-harmonic phonons in supercells (18-atom unit cell): 2.6 min on 16 vCPUs (AMD EPYC).", "The learned potential PET-OMat, relaxation, and quasi-harmonic phonons in supercells (18-atom unit cell): 76 s on 16 vCPUs (Intel Xeon).", "The learned potential PET-MAD, search for soft phonons and shears in small supercells, with nothing relaxed (18-atom unit cell, 6 irreducible q-points): 42 s on 4 vCPUs (AMD EPYC).", "The learned potential PET-OMat, search for soft phonons and shears in small supercells, with nothing relaxed (18-atom unit cell, 6 irreducible q-points): 36 s on 4 vCPUs (AMD EPYC).", "r²SCAN single point, 669 runs: from 12 s (18 atoms, 196 k-points) to 96 s (36 atoms, 54 k-points) on 16 vCPUs, summing to 10 h.", "r²SCAN single point, 58 runs (18 atoms, 120 k-points): 27 to 45 s each on 4 vCPUs, summing to 33 min.", "Together these used 171 vCPU-hours."]}}